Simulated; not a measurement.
{"formula": "Cs3MnI5", "space_group": "I4/mcm", "property": "Bader charges", "method": {"name": "r²SCAN+U+rVV10 (U = 1.7 eV on Mn), with Bader's analysis of the density", "program": "our DFT code", "known_error": "In our tests on over 100 crystals, our DFT code's and VASP's mean charges of an element differed by 0.01 e in the median, and by about 0.3 e at most, in perchlorates, where our DFT code's match a calculation with all the electrons."}, "notes": ["Sites are numbered by element in the order of the structure's list, and are given only where an element's atoms differ by 0.05 e or more.", "A Bader charge is not an oxidation state: in a salt it's usually smaller, and in an alloy it also counts how the atoms share the space.", "Our own script averages the atoms' charges, and gives any maximum of the density on a bond between two like atoms of a non-metal or metalloid to those atoms.", "The values leave out spin–orbit coupling.", "The remaining notes are on the crystal's structure and ground state.", "In our tests on five chlorides and bromides, the gap in r²SCAN with a U was up to 1.5 eV too narrow.", "With spin–orbit coupling a gap in r²SCAN+U+rVV10 is usually too narrow, so it needn't be nearer the real one than the gap without.", "r²SCAN+U+rVV10 can choose the wrong magnetic order, or give one to a crystal that really has none."], "caution": "The crystal's structure or ground state is in some doubt; see the notes after the results.", "values": {"mean_charges_e": {"Cs": 0.82, "Mn": 1.15, "I": -0.72}, "charges_of_unlike_sites_e": {"I1": -0.81, "I2": -0.7}, "mean_basin_volumes_Å3": {"Cs": 40.3, "Mn": 16.1, "I": 56.0}}, "structure": {"cell": {"a": 10.031, "c": 16.565}, "sites": [["Cs", "4a", 0, 0, 0.25], ["Cs", "8h", 0.1512, 0.6512, 0], ["Mn", "4b", 0, 0.5, 0.25], ["I", "4c", 0, 0, 0], ["I", "16l", 0.1524, 0.6524, 0.3478]], "relaxed_in": "r²SCAN+U+rVV10 (U = 1.7 eV on Mn)", "starting_structure": "a calculated one from the Materials Project"}, "ground_state": {"method": "r²SCAN+U+rVV10", "program": "our DFT code", "energy_above_hull_meV_per_atom": 0, "magnetic_order": "ferromagnetic", "kind_of_order_is_decided_in_this_method": false}, "notes_on_the_results": {"notes": ["The remaining notes are on the crystal's structure and ground state.", "The magnetic order is undecided, since the lowest states are too close to rank with confidence. The spins lie 7.1 Å or more apart and hardly couple, so they would be paramagnetic at all but the lowest temperatures.", "The gap depends on the order: in r²SCAN+U+rVV10 and on the same k-points, another state, with opposed spins and no net moment, has a gap that is 0.14 eV wider."]}, "run_times": {"this_property": ["Our DFT code, r²SCAN+U+rVV10 single point with Bader charges (18 atoms, 75 k-points, spin-polarised): 55 s on 16 vCPUs (AMD EPYC)."]}}